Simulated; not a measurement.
{"formula": "Hf3Mn2Co", "space_group": "Pmmm", "property": "magnetic ground state among collinear orders", "method": {"name": "r²SCAN", "program": "dft", "known_error": "On metals of V to Ni other than oxides and halides in our tests, it told rightly whether a magnet has a net moment or is an antiferromagnet in 82 of 96, made strong magnets' net moments 14% too large on average, and gave moments to 13 of 22 that have no magnetic order. Its competing phases and elements may have used any of our builds. Put on one zero, their energies agreed within 0.13 meV per atom in nine of ten, but about one magnetic run in fifty ended in another state."}, "notes": ["The moments are spins alone, and a site's is that within a sphere whose radius is about 0.4 of its atom's shortest bond.", "A label such as Hf1 counts that element's sites, in the structure's order.", "The values with spin–orbit coupling rest on a further run, with no atom moved and the spins started along c. All the others leave it out.", "Moments that are too large can reverse the polarisation's sign, as they do in iron.", "r²SCAN puts the magnetic metals Cr, Fe and Co too low in energy beside many of their compounds, so one that has been made can seem unstable, most of all where that element is among its competing phases.", "In our tests r²SCAN made most magnetic metals' net moments too large, a few by over half. A weak moment can be several times too large, and even a large one may not be real."], "caution": "Some of these results are doubtful; see the notes after them.", "values": {"magnetic_order": "ferrimagnetic", "kind_of_order_is_decided_in_this_method": true, "net_moment_μB_per_formula_unit": 2.04, "magnetisation_T": 0.24, "site_moments_μB": {"Hf1": -0.21, "Hf2": -0.12, "Mn2": 2.97, "Co2": 1.36, "Co1": -1.34}, "spin_polarisation_at_fermi_level_percent": -17, "with_spin_orbit": {"sizes_of_spin_moments_μB": {"Hf": 0.15, "Mn": {"from": 0.01, "to": 3.02}, "Co": 1.34}, "net_spin_moment_μB_per_formula_unit": 2.13}, "without_it_on_the_same_k_points": {"sizes_of_spin_moments_μB": {"Hf": 0.15, "Mn": {"from": 0.01, "to": 3.02}, "Co": 1.34}, "net_spin_moment_μB_per_formula_unit": 2.13}, "list_of_orders": [{"order": "Co opposed to Mn (spins opposed in none of the Mn–Mn pairs at 3.11 Å, none at 3.19 Å, none of the Co–Co pairs at 3.19 Å and all of the Co–Mn pairs at 3.21 Å) (2.3 μB on Mn)", "energy_meV_per_magnetic_atom": -19.8}, {"order": "parallel spins (2.5 μB on Mn)", "energy_meV_per_magnetic_atom": 0}, {"order": "spins opposed in none of the Mn–Mn pairs at 3.11 Å, none at 3.19 Å, half of the Co–Co pairs at 3.19 Å and half of the Co–Mn pairs at 3.21 Å (2.1 to 2.6 μB on Mn)", "energy_meV_per_magnetic_atom": 18.4}, {"order": "spins opposed in all of the Mn–Mn pairs at 3.11 Å, none at 3.19 Å, none of the Co–Co pairs at 3.19 Å and half of the Co–Mn pairs at 3.21 Å (2.6 μB on Mn)", "energy_meV_per_magnetic_atom": 38}]}, "structure": {"cell": {"a": 3.186, "b": 6.399, "c": 9.528}, "sites": [["Hf", "2m", 0, 0.2321, 0], ["Hf", "4u", 0, 0.2459, 0.3331], ["Mn", "2s", 0.5, 0, 0.1731], ["Mn", "2t", 0.5, 0.5, 0.1531], ["Co", "1d", 0.5, 0, 0.5], ["Co", "1h", 0.5, 0.5, 0.5]], "relaxed_in": "r²SCAN", "starting_structure": "a calculated one from the Alexandria database"}, "ground_state": {"method": "r²SCAN", "program": "dft", "energy_above_hull_meV_per_atom": 96}, "notes_on_the_results": {"notes": ["By their coarse meshes of k-points, the list's energies can be several meV off.", "The polarisation is averaged over about 0.1 eV, and is negative since it favours the minority spin.", "The crystal's relaxation began in space group P4/mmm with 6 atoms in the primitive cell, and didn't keep that symmetry.", "Spins are parallel out to 2.92 Å, and opposed in all of the Co1–Co2 pairs at 3.20 Å and in none of the Co2–Mn2 pairs at 3.31 Å.", "This is the lowest state found from 26 collinear starts. The list's distances and energies, per magnetic atom, are from rougher runs with fewer k-points, on one structure close to the final one. The order that ends lowest has none of Mn–Mn at 3.11 Å, none at 3.19 Å, half of Co–Co at 3.19 Å and none of Co–Mn at 3.21 Å opposed. With the two compared states relaxed and with the full k-points, this state lies 13.5 meV per magnetic atom below parallel spins. The order that is lowest in the list ends 58 meV per magnetic atom above this one. The list leaves out further states, from +140 up. The atoms that count as magnetic here are half of the Mn and all of the Co."]}}